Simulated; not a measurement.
{"formula": "Zn4V2O9", "space_group": "P2_1", "property": "point defect", "of": {"defect": "N on O's site", "site": ["O", "2a", 0.0115, 0.1824, 0.0794]}, "method": {"name": "r²SCAN supercell at one k-point, searched from several starting structures in PBEsol, corrected for its size, and set against HSE06's band edges", "program": "VASP 6.6.1, with our DFT code for the band edges and the permittivity, our DFT code for the search for higher spins, and pydefect 0.10.1 for the correction", "known_error": "Twenty-four acceptors' levels were 0.26 eV from measured ones on average, and mostly too deep; formation energies were 0.5 eV off for Schottky and Frenkel pairs, nearly all in halides, and a like calculation of neutral oxygen vacancies was 0.8 eV off."}, "notes": ["Charges from +3 to −1 were calculated, in a supercell of 120 atoms whose images lie 10.4 Å apart. There, at one mean-value k-point, away from Γ, VASP relaxed 22 defect structures with PBEsol, and then, with r²SCAN, the best at each charge that the defect held. A relaxation stops, often at its first step in the second functional, once it is predicted to gain under 4 meV more in the first or 8 meV in the second, and that gain is counted. One that runs out of steps may have up to 50 meV left. The size correction (after Kumagai and Oba) uses a static permittivity of 10.6 to 14.1 by axis. Of three sites it is on the one that is lowest at a charge of −1, by 0.50 and 0.57 eV in PBEsol. Its other charges were started only there, and on another site its levels may differ. Of the 18 sites that O has, only three were calculated.", "The remaining notes are on the crystal's structure and ground state.", "In our tests on thirteen oxides of pentavalent V, the gap in r²SCAN was from 13% narrower than the measured one to 30% wider, and more often wider."], "caution": "Some of these results are doubtful; see the notes after them.", "structure": {"cell": {"a": 9.668, "b": 8.135, "c": 10.326, "beta": 117.27}, "sites": [["Zn", "2a", 0.0635, 0, 0.2366], ["Zn", "2a", 0.0664, 0.3882, 0.2273], ["Zn", "2a", 0.1936, 0.7517, 0.0823], ["Zn", "2a", 0.2518, 0.0068, 0.7402], ["Zn", "2a", 0.2607, 0.3816, 0.7376], ["Zn", "2a", 0.285, 0.7031, 0.3885], ["Zn", "2a", 0.3976, 0.4536, 0.2069], ["Zn", "2a", 0.4403, 0.0301, 0.2824], ["V", "2a", 0.0425, 0.7037, 0.5565], ["V", "2a", 0.144, 0.1748, 0.0035], ["V", "2a", 0.3598, 0.1894, 0.5202], ["V", "2a", 0.4678, 0.6776, 0.9696], ["O", "2a", 0.0115, 0.1824, 0.0794], ["O", "2a", 0.0581, 0.878, 0.6616], ["O", "2a", 0.0796, 0.5307, 0.6683], ["O", "2a", 0.0716, 0.3144, 0.8707], ["O", "2a", 0.131, 0.1964, 0.6013], ["O", "2a", 0.1377, 0.9768, 0.9455], ["O", "2a", 0.1848, 0.718, 0.5096], ["O", "2a", 0.1863, 0.1892, 0.3658], ["O", "2a", 0.2214, 0.5411, 0.2342], ["O", "2a", 0.2591, 0.8911, 0.2555], ["O", "2a", 0.3205, 0.2277, 0.1486], ["O", "2a", 0.3456, 0.195, 0.8852], ["O", "2a", 0.3461, 0.6294, 0.0454], ["O", "2a", 0.3825, 0.3713, 0.6076], ["O", "2a", 0.3972, 0.0253, 0.6404], ["O", "2a", 0.4154, 0.8555, 0.878], ["O", "2a", 0.4482, 0.5263, 0.8454], ["O", "2a", 0.4987, 0.1765, 0.4597]], "relaxed_in": "r²SCAN", "starting_structure": "a measured one from the Crystallography Open Database"}, "values": {"host_band_gap_eV": 3.99, "stable_charges": null, "transition_levels": [{"charges": "+3/+1", "above_valence_band_eV": null, "below_conduction_band_eV": null}, {"charges": "+1/0", "above_valence_band_eV": null, "below_conduction_band_eV": null}, {"charges": "0/-1", "above_valence_band_eV": null, "below_conduction_band_eV": null}], "formation_energy_with_fermi_level_at_valence_band_top_eV": {"+3": null, "+2": null, "+1": null, "0": null, "-1": 4.67}, "formation_energy_with_fermi_level_in_mid_gap_eV": 2.67, "growth_for_these_energies": {"favours_the_defect": "most", "chemical_potentials_from_elements_at_0_K_eV": {"N": -1.03, "O": -2.28}, "in_equilibrium_with": ["the phases into which the crystal would decompose, in its place", "N₂ gas at 1000 K and 1 bar", "solid ZnO from the Materials Project", "solid V₅O₉"]}, "unpaired_electrons": {"+3": null, "+1": 0, "0": 1, "-1": 0}}, "ground_state": {"method": "r²SCAN", "program": "our DFT code", "energy_above_hull_meV_per_atom": 8, "magnetic_order": "none"}, "notes_on_the_results": {"notes": ["Aligned by the mean electrostatic potential, HSE06's valence-band top lies 0.80 eV below r²SCAN's, and its conduction-band bottom 0.51 eV above r²SCAN's, whose gap is 2.68 eV with the supercell's settings. Unless it is said below, a deep level stays put while those edges move, so its depth changes by that edge's shift.", "At a charge of −1, it has 1 V at 1.76 Å and 3 Zn at 1.93 to 2.03 Å, where O had 1 V at 1.78 Å and 3 Zn at 2.00 to 2.16 Å. At a charge of 0, with one unpaired electron and 41% of the atoms' spin on one N, it has 1 V at 1.83 Å and 3 Zn at 1.94 to 2.11 Å, where O had 1 V at 1.78 Å and 3 Zn at 2.00 to 2.16 Å. At a charge of +3, with two unpaired electrons and 79% of the atoms' spin on one N and one O, it has 1 O at 1.28 Å and 2 Zn at 2.05 to 2.30 Å, where O had 1 V at 1.78 Å and 3 Zn at 2.00 to 2.16 Å (of which 1 Zn is now 3.14 Å away and 1 V is now 3.01 Å away), and lies 1.3 Å off the site.", "At a charge of +1 it or the atoms near it can rearrange, but the best such structure that was found seems to miss being stable by 0.63 eV (which isn't settled) where it comes nearest: it has 1 O at 1.42 Å, 1 V at 1.88 Å and 2 Zn at 2.03 Å, where O had 1 V at 1.78 Å and 3 Zn at 2.00 to 2.16 Å (of which 1 Zn is now 3.00 Å away), and lies 1.0 Å off the site, and one O atom has moved 0.8 Å towards the defect's site.", "These energies put the crystal 8 meV per atom above its competing phases of other formulas, which is within the functional's error, so it is taken as level with them, which narrows the chemical potentials' range or fixes them.", "Where a closed shell's last filled and first empty orbitals lay close in energy and were at least partly localised, our DFT code relaxed it in r²SCAN both without spin and as a triplet. For the charge of +3, where they lay 0.82 eV apart, the triplet was then relaxed in VASP too, and there it lies 0.31 eV lower than the closed shell, and so takes its place. No state with opposed spins and no net moment was sought.", "The following capture's numbers are only for information, and aren't settled, since the energy of one of its two charges isn't. At a charge of 0 the defect can capture an electron from the conduction-band bottom, which frees 2.81 eV. The energy that the atoms then give to phonons is too sensitive to the small forces that were left on the initial structure, so it isn't given, and nor is what follows from it. Any error in HSE06's gap passes into these energies. The electron is taken from its band's edge, though by this method it first traps itself in this crystal, by 0.64 eV, which would lower the zero-phonon line by as much.", "This method gives each carrier all of its band edge's move from r²SCAN to HSE06, or none of it, though a carrier may really take a part. Carriers that several atoms near the defect share are given none, which may leave the calculated state too low at a charge of 0. So the energy at a charge of 0 turns on that, and isn't settled. That leaves the list of stable charges and the levels (+3/0) and (0/−1) unsettled.", "The closed shell at a charge of +1 came out unstable beside a stable open one, from whose structure it wasn't started. So a lower form or spin of it may have been missed, and its energy and levels aren't settled.", "These numbers aren't settled, and are only for information. With the Fermi level at the valence-band top, the formation energy came out at 2.94 eV at a charge of +1 and 3.48 eV at 0.", "N₂ and O₂ are taken as no richer than at 1000 K and 1 bar, and all else is at 0 K. With the Fermi level near enough to the valence-band top its energy is below zero, so it would form until it had pushed the Fermi level back.", "By this method, the last hole at a charge of +1 is bound hardly more deeply, if at all, than one that traps itself in the perfect crystal, which gains 0.64 eV with its self-interaction avoided. So it may belong or pass to the host, and that charge may not be stable. No charge more positive than +3 was calculated, though it may reach one, so a level may be missing, and the formation energy too high. Each charge's spin was chosen in PBEsol, unless a triplet was run as above, and at a k-point that splits degenerate levels, so a higher one may be the true one. Only the nearest neighbours are listed, so longer bonds may be left out. In such a compound of V, HSE06's gap may be too wide as well as too narrow, and the levels' depths err with it. The edges' error also passes into the formation energies of charged states, and of those with a shallow or localised carrier.", "With two or more holes, this defect may have a lower structure than the search found, since the atoms around it can then bond or move in more ways than were tried. So the values that this is likeliest to change aren't given, and the others are for the structures that were found."]}, "run_times": {"this_property": ["Our DFT code, r²SCAN single point (60 atoms, 16 k-points): 45 s on 4 vCPUs (Intel Xeon 6975P-C).", "Our DFT code, HSE06 single point with band energies (60 atoms, 20 k-points, bands at 2 k-points): 34 min on 32 vCPUs (AMD EPYC).", "Our DFT code, r²SCAN single point with band energies (60 atoms, 30 k-points, bands at 4 k-points): 80 s on 4 vCPUs (AMD EPYC 9R45).", "Our DFT code, r²SCAN DFPT Γ-point phonons, permittivity and Born charges with their ground state (60 atoms, 24 k-points, further k-points of its own for the field's response): 14 min on 16 vCPUs (AMD EPYC).", "pydefect, finite-size charge corrections, 33 runs: 2 to 6 s each on 4 vCPUs, summing to 87 s.", "Our DFT code, r²SCAN relaxation of a supercell's atoms, to compare its spins, 2 runs (120 atoms, 1 k-point): 2.8 min (3 steps) and 14 min (spin-polarised, 8 steps) on 4 vCPUs (Intel Xeon).", "Its runs, timed or not, include those on the perfect crystal, and any on an element, but not those behind its hull of competing phases."]}}